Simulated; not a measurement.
{"material": "amorphous Si₅₂Al₃₀B₁₀Ba₈ oxide", "nominal_atomic_percent": {"Al": 11.03, "B": 3.68, "Ba": 2.94, "O": 63.24, "Si": 19.12}, "how_its_cells_were_made": "The learned potential PET-MAD-S 1.6 cooled 6 melts of about 100 atoms (starting temperature 4200 to 4500 K) at 120 K/ps, with its pressure corrected to DFT's, to 45% of their starting temperature, and then to 300 K in a few ps. VASP, in r²SCAN+rVV10 without spin, then relaxed each glass's atoms and volume at 0 K. Springs kept the hot anions from pairing. So fast a quench leaves more disorder than a real glass has, and the composition may really crystallise or unmix.", "cell": "Number 5 of 6. One cell's values scatter about the glass's.", "atoms_in_the_cell": {"Al": 10, "B": 4, "Ba": 3, "O": 62, "Si": 19}, "structure": {"method": "A learned potential's quench, last relaxed in r²SCAN+rVV10 by our DFT code.", "cubic_cell_side_angstrom": 11.231, "positions_angstrom": {"Al": [[5.06, 0.62, 6.55], [8.47, 4.36, 0.76], [1.57, 4.78, 10.09], [10.08, 11.12, 9.05], [5.92, 3.56, 2.53], [3.81, 2.85, 4.97], [6.4, 8.42, 1.76], [3.6, 9.27, 8.13], [7.3, 5.79, 3.27], [8.51, 7.49, 8.69]], "B": [[10.21, 1.55, 4.75], [8.8, 7.11, 1.29], [5.38, 1.39, 2.89], [4.64, 5.49, 4.56]], "Ba": [[10.3, 0.63, 1.11], [7.77, 9.58, 6.06], [4.37, 1.46, 11.12]], "O": [[1.03, 2.5, 1.61], [7.42, 4.12, 10.65], [7.64, 9.04, 8.85], [1.31, 10.88, 6.16], [2.37, 8.04, 2.21], [6.27, 10.96, 10.11], [6.0, 4.49, 8.36], [6.6, 8.77, 0.11], [11.22, 7.88, 2.95], [7.4, 6.43, 9.4], [10.28, 10.31, 7.51], [0.71, 3.75, 9.03], [3.69, 8.45, 6.63], [4.96, 7.55, 1.95], [2.33, 2.94, 4.02], [10.67, 6.55, 5.18], [10.01, 0.3, 5.28], [0.68, 8.17, 0.12], [3.31, 8.09, 11.11], [9.46, 4.76, 6.59], [8.1, 6.14, 4.73], [5.64, 10.91, 5.18], [7.52, 4.33, 2.27], [5.25, 2.42, 6.7], [10.42, 2.4, 7.37], [10.8, 9.11, 5.23], [5.0, 8.95, 9.08], [0.72, 10.21, 1.83], [3.82, 9.3, 4.16], [5.66, 5.15, 3.61], [4.78, 3.69, 1.21], [10.25, 10.05, 10.43], [8.55, 0.69, 9.17], [7.78, 2.87, 7.18], [8.79, 7.29, 6.96], [4.36, 6.82, 4.68], [9.21, 5.93, 0.89], [11.22, 1.7, 3.86], [6.2, 2.05, 9.11], [3.11, 3.94, 10.48], [9.37, 8.3, 0.87], [1.75, 1.79, 7.64], [9.36, 2.57, 5.06], [3.43, 1.22, 5.67], [0.01, 1.14, 9.49], [5.11, 2.43, 3.78], [9.83, 3.28, 0.92], [2.11, 9.04, 9.05], [4.07, 4.53, 5.28], [0.15, 4.25, 2.95], [7.69, 7.21, 2.19], [6.28, 1.77, 1.97], [6.38, 9.51, 3.15], [3.23, 5.79, 1.14], [0.65, 4.92, 0.32], [4.63, 0.23, 2.82], [5.23, 5.59, 10.64], [6.5, 0.1, 7.5], [10.02, 7.55, 9.55], [1.82, 7.71, 4.92], [3.63, 11.06, 7.61], [1.84, 6.43, 9.6]], "Si": [[0.41, 2.32, 8.45], [9.25, 6.18, 5.87], [2.02, 7.89, 10.16], [5.09, 10.23, 3.82], [6.55, 5.16, 9.77], [3.4, 8.05, 5.13], [6.99, 0.61, 8.95], [2.42, 0.63, 6.79], [4.1, 4.77, 0.23], [6.36, 9.29, 9.85], [0.26, 7.78, 4.56], [10.32, 8.49, 10.78], [9.24, 3.18, 6.59], [0.06, 3.89, 1.33], [10.99, 10.46, 6.08], [6.29, 3.03, 7.78], [0.99, 2.86, 3.25], [0.94, 8.67, 1.87], [3.53, 7.37, 1.32]]}}, "density": {"method": "The volume that VASP's r²SCAN+rVV10 gave after the learned potential's quench.", "known_error": "It was 4% from the measured density (root mean square) in 45 oxide glasses and dense films.", "g_per_cm3": 2.64}, "thermal_conductivity": {"method": "Calculated by the harmonic theory of Allen and Feldman, in r²SCAN+rVV10 without spin, by our plane-wave PAW DFT code. That relaxed the cell's atoms again at its volume, to 0.003 eV/Å, and found its force constants by perturbation theory, at 500 eV and Γ. They were interpolated to 4×4×4 wavevectors, with the long-ranged forces of the Born charges. A mode's diffusivity sums its couplings to the others by the heat flux, and we gave that sum's delta function a Gaussian's standard deviation of 1.5 meV, which is four spacings of the lower half of the modes. The modes have Bose–Einstein statistics, and the structure is frozen at every temperature. Anharmonicity, the long free paths of sound waves, any electrons' heat and a film's interfaces are left out.", "known_error": "It usually reads low, and it failed its check on films. For about 55 bulk oxide glasses at room temperature, it gave a median 0.8 of the measured value, and 0.65 to 1.1 for eight in ten. About a quarter of those were measured as diffusivities, which we multiplied by our own heat capacities. For 19 oxide and nitride films the median was 0.8 too, but that range was 0.5 to 1.6, and it predicted the changes between one laboratory's films no better than assuming none. In–Zn and In–Ga–Zn oxides read 0.45 to 0.75, and no oxide of Hf or Zr could be checked. Other temperatures are nearly unchecked, and the cold values can be much lower still, as Si₃N₄'s was at 100 K.", "cautions": ["Some of these results are doubtful; see the notes after them."], "at_300_k_w_per_m_k": 0.824, "along_x_y_and_z_at_300_k_w_per_m_k": [0.913, 0.759, 0.801], "by_temperature_w_per_m_k": {"100 K": 0.407, "150 K": 0.567, "200 K": 0.681, "250 K": 0.763, "300 K": 0.824, "400 K": 0.906, "500 K": 0.957, "600 K": 0.989}, "notes_on_the_results": {"cautions": ["In this cell, some interpolated modes away from Γ are imaginary, and are left out.", "In this cell, halving or doubling the Gaussian changes the value at 100 K by 12%."]}}, "dielectric_response": {"method": "Perturbation theory in r²SCAN+rVV10 by our DFT code, on a shifted 2×2×2 mesh, with the ions' part from the harmonic modes at Γ. One soft mode can dominate that part in a cell.", "known_error": "These weren't themselves checked against measurements. In 356 oxide cells both constants were a median 2% above those of a method in VASP, whose static constant erred by about 25% against measured oxides. That one was 1.6 to 1.8 times too high for five of nine films with much La or Zr, and only 0.4 to 0.6 of the four highest measured constants, those of Nb₂O₅, SrTa₂O₆, LaLuO₃ and a bismuth borate.", "electronic_dielectric_constant": 2.32, "static_dielectric_constant": 6.43, "mean_born_charges_e": {"Al": 2.71, "B": 2.12, "Ba": 2.56, "O": -1.66, "Si": 3.13}}, "run_times": ["r²SCAN+rVV10 relaxation, perturbation theory with a field and Allen–Feldman sums in our DFT code (98 atoms): 410 s on 16 vCPUs (AMD EPYC)."]}